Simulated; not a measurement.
{"formula": "Ca(OH)Cl", "space_group": "P6_3mc", "property": "large polarons", "method": {"name": "r²SCAN, by Fröhlich's model and Feynman's solution of it, from the band masses, the Born charges and the vibrations at Γ", "program": "dft", "known_error": "In our tests on six simple semiconductors and halides, the electrons' coupling lay within 20% of the value that follows from measurements in five (listed by Devreese, arXiv:cond-mat/0004497) and was half of it in CuCl (whose measured phonon we took from memory), and holes, edges of d or f bands and compounds of Pb, Bi or Po weren't tested."}, "notes": ["Masses are in electron masses, at the polar phonons' energy from each band edge, and α is the Fröhlich coupling. The model leaves out short-range forces, which can trap a carrier whatever its α.", "The remaining notes are on the crystal's structure and ground state.", "The gap in r²SCAN is typically 20 to 30% too narrow, by our tests."], "caution": "Some of these results are doubtful; see the notes after them.", "structure": {"cell": {"a": 3.866, "c": 9.81}, "sites": [["Ca", "2b", "1/3", "2/3", 0], ["O", "2a", 0, 0, 0.0667], ["H", "2a", 0, 0, 0.1652], ["Cl", "2b", "1/3", "2/3", 0.3164]], "relaxed_in": "r²SCAN", "starting_structure": "a calculated one from the Materials Project"}, "values": {"electron_frohlich_coupling": 2.42, "electron_polaron_binding_meV": 117, "electron_polaron_mass_m_e": 0.68, "hole_frohlich_coupling": 5.91, "hole_polaron_binding_meV": null, "hole_polaron_mass_m_e": null, "mean_longitudinal_polar_phonon_meV": 47}, "ground_state": {"method": "r²SCAN", "program": "dft", "energy_above_hull_meV_per_atom": 0, "magnetic_order": "none"}, "notes_on_the_results": {"notes": ["ε∞ is 2.77 and ε₀ is 6.71, and 1/ε∞ − 1/ε₀, as a mean over directions, is 0.212. The longitudinal polar modes that screen most lie between 22 and 88 meV. One mean stands for them only roughly.", "Electrons, at Γ: the conductivity mass is 0.42, and α uses ⟨√m⟩² = 0.42. Summed over the polar modes, α is 2.42, and with a mean phonon of 47 meV the length √(ħ/2mω) is 13.8 Å. The polaron is bound by 117 meV, and its mass is 0.68.", "Holes, at Γ: the conductivity mass is 3.2, and α uses ⟨√m⟩² = 2.5, over 2 bands. Summed over the polar modes, α is 5.91, and with a mean phonon of 47 meV the length √(ħ/2mω) is 5.7 Å. The polaron is bound by 309 meV, and its mass is 29. The bands' mixing, which is left out, would make the polaron heavier. By direction and band, the masses run from about 0.63 to 6.3 or more, so one mass stands for them only roughly. The polaron's binding and mass count as no value, since so strongly coupled a carrier may well trap itself and hop, which a large polaron's model doesn't describe."]}, "run_times": {"this_property": ["r²SCAN DFPT Γ-point phonons, permittivity and Born charges with their ground state (8 atoms, 108 k-points, further k-points of its own for the field's response): 23 s on 4 vCPUs (AMD EPYC).", "r²SCAN single point with band energies, 2 runs (8 atoms, 108 k-points): 6 s (bands at 10 k-points) and 10 s (bands at 42 k-points) on 4 vCPUs (AMD EPYC).", "Together these used 2.6 vCPU-minutes."]}}